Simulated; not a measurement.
{"formula": "GdRe4Si2", "space_group": "Pnnm", "property": "magnetic moments under pressure", "method": {"name": "r²SCAN, from cells of slightly less and more volume with the shape and atoms relaxed, at 0 K", "program": "dft", "known_error": "In our tests of r²SCAN on three strongly magnetic metals, the net moment's fall with pressure was within 12% of the measured one in two of them, but three times too small in YFe₂, and in 29 crystals whose d ln m/d ln V was 1 or more, another meta-GGA found no magnetic order in half, and typically differed by a factor of two in the rest."}, "notes": ["The values leave out spin–orbit coupling.", "The remaining notes are on the crystal's structure and ground state.", "r²SCAN can choose the wrong magnetic order in a metal."], "caution": "The crystal's structure or ground state is in some doubt; see the notes after the results.", "structure": {"cell": {"a": 7.13, "b": 7.614, "c": 4.144}, "sites": [["Gd", "2a", 0, 0, 0], ["Re", "4g", 0.1541, 0.3946, 0], ["Re", "4g", 0.4193, 0.1598, 0], ["Si", "4g", 0.2763, 0.6952, 0]], "relaxed_in": "r²SCAN", "starting_structure": "a calculated one from the Materials Project"}, "values": {"log_moment_slope_with_log_volume": 0.03, "hydrostatic_bulk_modulus_GPa": 251}, "ground_state": {"method": "r²SCAN", "program": "dft", "energy_above_hull_meV_per_atom": 0, "magnetic_order": "antiferromagnetic", "kind_of_order_is_decided_in_this_method": false}, "notes_on_the_results": {"notes": ["With 2% less and more volume (steps of 0.02 in ln V), and the shape and atoms relaxed, in the same magnetic order, the pressure changes by +5.23 and −4.80 GPa, which is a bulk modulus of 251 GPa. Each 1% of volume changes a by 0.33%, b by 0.36% and c by 0.31%.", "The integral of the spin density's size, which is 1.05 μB per atom, changes by −0.05% when squeezed and by +0.05% when stretched, so d ln m/d ln V is 0.03.", "The remaining notes are on the crystal's structure and ground state.", "The crystal's relaxation began in space group P4_2/mnm with 14 atoms in the primitive cell, and didn't keep that symmetry.", "The magnetic order is undecided, since the lowest states are too close to rank with confidence.", "The pattern of the opposed spins is in doubt, since the order that was lowest in rougher runs seems to lack a change of structure by which the ground state gained."]}, "run_times": {"this_property": ["r²SCAN relaxation in a fixed cell, 9 runs (28 atoms, 192 k-points, spin-polarised): from 87 s (3 steps) to 2.7 min (5 steps) on 16 vCPUs (AMD EPYC), summing to 19 min."]}}